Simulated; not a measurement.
{"formula": "Hf4Ni3Ir", "space_group": "Pmm2", "property": "optical response and colour of a metal", "method": {"name": "r²SCAN", "program": "dft", "known_error": "In our tests on 21 metals, its reflectance near 633 nm missed the measured one by 4 percentage points in the median, but by 19 to 28 in copper, TiN and AuAl₂, and in an earlier test by 38 in VN."}, "notes": ["The spectrum is that of independent particles, without local fields or spin–orbit coupling. The free electrons' damping isn't calculated, but taken as 0.1 eV. The transitions between bands are smeared by 0.1 eV, and their lifetimes, which would smooth peaks and dips, are left out.", "A reflectance is a flat surface's at normal incidence, and the colour is that of its mirror reflection in daylight. They and ε are means over polarisations. The film is free-standing and has that mean ε, and the sunlight is AM1.5G. The sphere is far smaller than the wavelength, and a value for a range is a mean over photon energy.", "The lowest plasmon is taken as the first energy at which ε₁ rises through zero with an ε₂ under 2, or under 5 if that zero is sharp. The strongest peak of energy loss can lie far higher. Over 8 eV ε₁ often grazes zero, so the plasmon can be many eV wide, and another zero could have counted. Its energy hasn't been tested against measurement."], "values": {"unscreened_plasma_energy_of_free_electrons_eV": 3.46, "least_unscreened_plasma_energy_over_polarisations_eV": 3.28, "polarisation_of_plasmon_and_onset": "none, as they are those of the mean ε", "lowest_plasmon_eV": 16.67, "interband_onset_eV": null, "reflectance_percent": {"450 nm": 50, "550 nm": 53, "633 nm": 57, "650 nm": 58}, "permittivity_at_633_nm": {"ε1": -2.8, "ε2": 20}, "interband_ε2": {"0.5 eV": 80, "0.75 eV": 59, "1 eV": 46, "1.25 eV": 31, "1.5 eV": 24, "2 eV": 19, "3 eV": 13, "5 eV": 9.8}, "plasmonic_quality_−ε1/ε2_at_633_nm": 0.14, "colour_CIELAB": {"L*": 78, "a*": 1, "b*": 5, "C*": 5}, "sunlight_absorbed_by_an_opaque_piece_percent": 41, "daylight_through_a_10_nm_film_percent": 25, "width_of_hyperbolic_range_eV": 0.0, "absorption_of_a_small_sphere_in_water_um2_per_um3": {"400 to 700 nm": 15, "700 to 1350 nm": 5.0}, "mean_interband_ε2_from_800_to_2500_nm": 45}, "structure": {"cell": {"a": 3.252, "b": 4.14, "c": 9.846}, "sites": [["Hf", "1a", 0, 0, 0], ["Hf", "1b", 0, 0.5, 0.2894], ["Hf", "1c", 0.5, 0, 0.5047], ["Hf", "1d", 0.5, 0.5, 0.7797], ["Ni", "1a", 0, 0, 0.7234], ["Ni", "1b", 0, 0.5, 0.5615], ["Ni", "1c", 0.5, 0, 0.2385], ["Ir", "1d", 0.5, 0.5, 0.0575]], "relaxed_in": "r²SCAN", "starting_structure": "a calculated one from the Alexandria database"}, "ground_state": {"method": "r²SCAN", "program": "dft", "energy_above_hull_meV_per_atom": 12, "magnetic_order": "none"}, "notes_on_the_results": {"notes": ["The free electrons' plasma energy is 3.46 eV (3.5 along a, 3.6 along b and 3.3 along c). The mean ε₁ first rises through zero at 2.88 eV, but with an ε₂ of 13 that is too damped to count as a plasmon. The lowest zero that is sharp, or has little loss, is the plasmon at 16.67 eV.", "The mean ε₂ of the transitions between bands is already over 1 at 0.3 eV, the lowest energy that is looked at, so no onset is given. A clear window, in which it stays under 1 just above the plasmon, is looked for only where the plasmon lies under 5 eV.", "At 633 nm, by axis, ε is −11 + 21i along a, 2.6 + 20i along b and 0.06 + 20i along c. Depending on the polarisation, it reflects 66% along a, 52% along b and 53% along c, a contrast of 14 points.", "The absorption of a small sphere of it in water has no strong, clear peak between 0.5 and 5 eV, but rises to 51 μm² per μm³ by 5 eV. The sphere's plasmon needs ε₁ near −3.5 and a small ε₂.", "From 1.45 eV to 3.00 eV, ε₁ is negative for one polarisation and positive for another, and that is the widest of several such stretches. But to count as hyperbolic it has to be larger in size than ε₂ in both, and no such range is 0.05 eV wide. Within that stretch it comes nearest at 1.64 eV, where ε is −9.1 + 31i along a, 2.0 + 19i along b and 4.6 + 22i along c."]}, "run_times": {"this_property": ["r²SCAN single point with independent-particle optics (8 atoms, 480 k-points, 240-point k-mesh for the optics, 170 bands, k·p interpolation between the k-points): 3.5 min on 4 vCPUs (AMD EPYC)."]}}